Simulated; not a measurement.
{"formula": "BaF2", "space_group": "Fm-3m", "property": "the elastic constants, and the bulk, shear and Young's moduli, in a hybrid", "method": {"name": "small strains in a hybrid, starting from the crystal as relaxed in HSEsol", "program": "dft", "run_in": "HSEsol", "as_run": ["The DFT code strained the relaxed crystal in HSEsol. Its stresses are corrected for a coarse k-mesh by runs of r²SCAN."], "in_general": "The crystal is strained slightly along each independent direction, in the hybrid that relaxed it and its own magnetic order. Each cell's atoms are relaxed on a coarse k-mesh, and r²SCAN's change of stress on a fine one corrects for that, except in a magnetic or correlated insulator, or where a strain nearly closes r²SCAN's gap. The moduli are Hill's means at 0 K. The DFT code relaxes the crystal and each strained cell's atoms, and gives the stresses. Our own scripts combine them and fit the constants."}, "notes": ["The DFT code strained the relaxed crystal in HSEsol. Its stresses are corrected for a coarse k-mesh by runs of r²SCAN."], "values": {"bulk_modulus_in_GPa": 64, "shear_modulus_in_GPa": 27, "Young's_modulus_in_GPa": 72}, "structure": {"cell": {"a": 6.127}, "sites": [["Ba", "4a", 0, 0, 0], ["F", "8c", 0.25, 0.25, 0.25]], "relaxed_in": "HSEsol", "starting_structure": "a measured one from the Crystallography Open Database"}, "notes_on_the_results": {"notes": ["Elastic constants in GPa (atoms relaxed under strains of about 1%): C₁₁ = 99.5, C₁₂ = 46.5, C₄₄ = 27.8.", "A polycrystal, by Hill's mean: bulk modulus 64.1 GPa, shear modulus 27.3 GPa, Young's modulus 71.6 GPa, Poisson's ratio 0.31.", "Held at the hybrid's lattice and not its own, and with its atoms relaxed, r²SCAN gives a bulk modulus of 71.2 GPa and a shear modulus of 25.9 GPa."]}, "run_times": {"this_calculation": ["r²SCAN relaxation in a fixed cell for the elastic constants, 3 runs (3 atoms, 7×7×7 k-mesh): from 2 s (1 step) to 5 s (3 steps) on 4 vCPUs (AMD EPYC), summing to 12 s.", "HSEsol relaxation in a fixed cell for the elastic constants, 2 runs (3 atoms, 4×4×4 k-mesh, 3 steps): 8 s each on 16 vCPUs (AMD EPYC).", "r²SCAN single point for the elastic constants, 4 runs (3 atoms): from 1 s (4×4×4 k-mesh) to 2 s (7×7×7 k-mesh) on 4 vCPUs (AMD EPYC), summing to 6 s.", "Together these used 5.5 vCPU-minutes."]}}